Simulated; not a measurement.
{"formula": "BaTiO3", "space_group": "P4mm", "property": "a dopant's or impurity's charge states, levels and formation energy", "of": {"defect": "Mo on Ti's site"}, "series": ["Guests on Ti's site in BaTiO3 (P4mm)", "Mo on Ti's site in different crystals"], "results": {"r²SCAN": {"method": {"name": "r²SCAN supercell at one k-point, searched from several starting structures in PBEsol, corrected for its size, and set against HSE06's band edges, with the energies of the states that are stable or nearly so from a larger supercell of 130 atoms", "program": "VASP 6.6.1 for the supercells and the alignment of the band edges, and our DFT code for the host's permittivities, gap in HSE06 and competing phases, with our own scripts for the search, the relaxations and the size correction", "known_error": "As it's run here, against 33 measured levels of 4d and 5d metals on a site (21 in Si or Ge), this method was 0.18 eV off on average, or 14% of the gap (35% at worst), and mostly too high, where guessing mid-gap is 26% off. Any that it didn't find in the gap (5) count as at its edge. That passed our mark. The tests of the method as it's run here weren't blind: the calculation, and our rules for which values count, were refined after results on those cases had been seen, though nothing was fitted to them. Formation energies were checked only for 8 interstitial 3d metals in Si, and were 0.43 eV (16%) from measured ones on average, and mostly too low.", "formation_energies": "They are VASP's, all lowered by 0.01 eV, which is our DFT code's difference from it on single points at a charge of +2, each with its own elements. That is because VASP's PAW files here are lighter."}, "values": {"host_band_gap_in_HSE06_eV": 3.31, "stable_charges": [2, 1, -1], "further_charges_may_be_stable": true, "transition_levels": [{"charges": "+2/+1", "rests_on": "the carrier's orbital in the distorted cell without it, which avoids self-interaction", "above_valence_band_eV": 2.46, "below_conduction_band_eV": 0.85, "kind": "electron localised at the defect"}, {"charges": "+1/-1", "rests_on": "the carrier's orbital in the distorted cell without it, which avoids self-interaction", "above_valence_band_eV": 2.75, "below_conduction_band_eV": 0.55}], "formation_energy_with_fermi_level_at_valence_band_top_eV": {"+2": -5.15, "+1": -2.69, "0": 0.11, "-1": 2.82, "-3": 10.4}, "formation_energy_with_fermi_level_in_mid_gap_eV": -1.84, "growth_for_these_energies": {"favours_the_defect": "most", "chemical_potentials_from_elements_at_0_K_eV": {"Mo": 0.0, "Ti": -3.85}, "in_equilibrium_with": ["solid Ba₃TiMo₂O₉ (structure by analogy)"]}, "unpaired_electrons": {"+2": 0, "+1": 1, "-1": 3}, "capture_of_a_carrier": {"charge_before": 1, "captures": "hole", "zero_phonon_line_eV": 2.46, "relaxation_energy_eV": 0.79, "mean_phonon_energy_meV": 77, "huang_rhys_factor": 10.3, "classical_barrier_to_nonradiative_capture_eV": 0.89, "emission_peak_if_radiative_eV": 1.67, "emission_width_at_300_K_eV": 0.61}}, "bader_charges": {"method": "Bader's partition of r²SCAN's density in our DFT code, on VASP's structures and spins, in units of e. They are usually much smaller than formal charges.", "by_the_cell's_charge": {"+2": {"guest": 2.83, "atom_that_it_replaces": 2.3, "nearest_neighbours": [{"element": "O", "count": 6, "mean_charge": -1.21, "in_the_perfect_crystal": -1.29}]}, "−1": {"guest": 2.08, "atom_that_it_replaces": 2.3, "nearest_neighbours": [{"element": "O", "count": 6, "mean_charge": -1.29, "in_the_perfect_crystal": -1.29}]}}}, "second_code": {"method": "Our DFT code repeated the stable states in r²SCAN as single points on VASP's structures and spins, with its own PAW files and its own energies of the elements. It then searched each for a lower electronic state, with the spin free and the atoms held. The structures, the band edges, any change in a larger supercell and any hydrogen-like estimate are taken from the first calculation, so those aren't checked. For a localised carrier only the closed shell at its structure was repeated, since its energy is taken from that.", "levels_above_valence_band": {"(+2/+1)": {"VASP_eV": 2.46, "dft_eV": 2.47, "difference_as_percent_of_the_gap": 0.2}, "(+1/−1)": {"VASP_eV": 2.75, "dft_eV": 2.8, "difference_as_percent_of_the_gap": 1.3}}, "formation_energy_from_the_elements_in_mid_gap": {"VASP_eV": 2.02, "dft_eV": 2.01, "difference_as_percent": -0.5}, "search_by_charge": {"+2": "It found no state more than 0.05 eV lower.", "−1": "It found no state more than 0.05 eV lower."}}}, "HSE06": {"method": {"name": "HSE06 supercell at one k-point, with the atoms relaxed from where r²SCAN left them after a search in PBEsol, and corrected for its size, with r²SCAN's changes of energy in a larger supercell of 130 atoms", "program": "Our DFT code, after the semilocal runs in VASP 6.6.1, with our own scripts for the search, the relaxations and the size correction", "known_error": "As it's run here, against 33 measured levels of 4d and 5d metals on a site (21 in Si or Ge), this method was 0.12 eV off on average, or 10% of the gap (32% at worst), and mostly too high, where guessing mid-gap is 26% off. Any that it didn't find in the gap (6) count as at its edge. That passed our mark. The tests of the method as it's run here weren't blind: the calculation, and our rules for which values count, were refined after results on those cases had been seen, though nothing was fitted to them."}, "values": {"host_band_gap_eV": 3.35, "stable_charges": [2, 1, -1, -3], "further_charges_may_be_stable": true, "transition_levels": [{"charges": "+2/+1", "above_valence_band_eV": 2.39, "below_conduction_band_eV": 0.96}, {"charges": "+1/-1", "above_valence_band_eV": 2.69, "below_conduction_band_eV": 0.66}, {"charges": "-1/-3", "above_valence_band_eV": 2.98, "below_conduction_band_eV": 0.37}], "capture_of_a_carrier": {"charge_before": 1, "captures": "hole", "zero_phonon_line_eV": 2.39, "relaxation_energy_eV": 1.14, "mean_phonon_energy_meV": 77, "huang_rhys_factor": 14.7, "classical_barrier_to_nonradiative_capture_eV": 0.35, "emission_peak_if_radiative_eV": 1.26, "emission_width_at_300_K_eV": 0.73}}}, "DD-RSH-CAM": {"method": {"name": "DD-RSH-CAM supercell at one k-point, with the atoms relaxed from where r²SCAN left them after a search in PBEsol, and corrected for its size, with r²SCAN's changes of energy in a larger supercell of 130 atoms", "program": "Our DFT code, after the semilocal runs in VASP 6.6.1, with our own scripts for the search, the relaxations and the size correction", "known_error": "As it's run here, against 31 measured levels of 4d and 5d metals on a site (21 in Si or Ge), this method was 0.17 eV off on average, or 13% of the gap (32% at worst), and mostly too high, where guessing mid-gap is 25% off. Any that it didn't find in the gap (6) count as at its edge. That passed our mark. It gave no value for 2 more. The tests of the method as it's run here weren't blind: the calculation, and our rules for which values count, were refined after results on those cases had been seen, though nothing was fitted to them."}, "values": {"host_band_gap_eV": 4.31, "stable_charges": [2, 1, -1, -3], "further_charges_may_be_stable": true, "transition_levels": [{"charges": "+2/+1", "above_valence_band_eV": 2.73, "below_conduction_band_eV": 1.58}, {"charges": "+1/-1", "above_valence_band_eV": 3.02, "below_conduction_band_eV": 1.29}, {"charges": "-1/-3", "above_valence_band_eV": 3.18, "below_conduction_band_eV": 1.13}], "capture_of_a_carrier": {"charge_before": 1, "captures": "hole", "zero_phonon_line_eV": 2.73, "relaxation_energy_eV": 1.29, "mean_phonon_energy_meV": 79, "huang_rhys_factor": 16.4, "classical_barrier_to_nonradiative_capture_eV": 0.4, "emission_peak_if_radiative_eV": 1.44, "emission_width_at_300_K_eV": 0.79}}}}, "agreement": "The functionals r²SCAN, HSE06 and DD-RSH-CAM agree that this defect can turn positive (a donor level) or negative (an acceptor level), but not on its charges: in r²SCAN it is stable at a charge of +2, +1 and −1; in HSE06 and DD-RSH-CAM at +2, +1, −1 and −3. A level counts here however deep it is, and needn't dope the crystal. Further charges may be stable in each. Of the levels that can be compared, (−1/−3) differs most: HSE06 and DD-RSH-CAM put it 89% and 74% of the way up their gaps, and differ by 15% of the gap. These results aren't independent: the hybrids start from r²SCAN's structures and spins, or from each other's, and try no other charge, and r²SCAN takes HSE06's band edges.", "formation_energy_from_the_elements_in_mid_gap": {"about": "The guest comes from its element at 0 K, and any atom that it replaces returns to its own, so no compound limits their chemical potentials. The Fermi level is in the middle of HSE06's gap, and each method has its own lowest charge there. The elements have r²SCAN's structures and magnetic orders in each method, but for weak moments and moves worth under 0.05 eV, and any change that r²SCAN found in a larger supercell is added in each. Unless it's noted otherwise, the r²SCAN and rev-vdW-DF2 values are VASP's, shifted by our DFT code's difference from it on single points in r²SCAN. The HSE06 value comes from the same code and supercells as its levels, with no dispersion forces. The rev-vdW-DF2 value comes from single points in VASP on r²SCAN's structures and spins, at each charge within 0.5 eV of the lowest in r²SCAN. HSE06's and rev-vdW-DF2's formation energies haven't been checked against measurements. HSE06's value rests on elemental Mo and Ti, and a hybrid is poorly suited to a metal with partly filled d bands.", "r²SCAN": {"program": "VASP, shifted towards our DFT code", "charge": 2, "energy_eV": 2.01}, "HSE06": {"program": "our DFT code", "charge": 2, "energy_eV": 2.36, "by_charge_with_fermi_level_at_valence_band_top_eV": {"+2": -0.99, "+1": 1.4, "−1": 6.78, "−3": 12.74}}, "rev-vdW-DF2": {"program": "VASP, shifted towards our DFT code", "charge": 2, "energy_eV": 1.94}, "agreement": {"on_the_sign": "they agree", "spread_eV": 0.42, "spread_as_percent_of_the_mean_size": 20}}, "explaining_quantities": {"about": "These are for the first supercell, and the charges that came out stable, except those whose energy is only an estimate. Each functional relaxes from the last one's structure, and stops once it's predicted to gain under 8 meV more (16 in r²SCAN, after its first step), so distances may be a few hundredths of an Å off its own minimum, or still the last one's. One k-point can split bonds that should be equal, by as much as 6% for a soft centre in a narrow gap, and so a splitting of that size doesn't show a real distortion. A guest's move off its site may be false too. Orbitals are Kohn–Sham ones at the supercell's one k-point, which misses the band edges, and count from that functional's own valence-band top with no correction for the cell's charge, so they aren't transition levels. The nearest atoms needn't all be bonded.", "host_band_edges_on_r²SCAN's_structure_with_the_mean_potentials_aligned": {"r²SCAN": {"valence_band_top_eV": 0.0, "conduction_band_bottom_eV": 2.18}, "HSE06": {"valence_band_top_eV": -0.72, "conduction_band_bottom_eV": 2.58}}, "r²SCAN": {"moments_and_shares": "within VASP's atomic spheres", "nearest_atoms_of_the_replaced_atom_Å": {"O": [1.85, 1.99, 1.99, 1.99, 2.0, 2.27]}, "by_charge": {"+2": {"no_atom_moved_in_this_functional": true, "nearest_atoms_Å": {"O": [1.84, 1.9, 1.91, 1.91, 1.92, 2.16]}, "guest_off_its_site_Å": 0.06, "largest_move_of_a_host_atom_Å": 0.09, "the_cell's_moment_μB": 0, "highest_filled_orbital": {"eV": -0.24, "percent_on_the_guest": 0}, "lowest_empty_orbital": {"eV": 2.23, "percent_on_the_guest": 57}}, "+1": {"nearest_atoms_Å": {"O": [1.88, 1.9, 1.92, 2.01, 2.02, 2.19]}, "guest_off_its_site_Å": 0.07, "largest_move_of_a_host_atom_Å": 0.11, "percent_of_the_trapped_carrier_on_the_guest": 65}, "-1": {"nearest_atoms_Å": {"O": [2.06, 2.06, 2.06, 2.06, 2.09, 2.13]}, "guest_off_its_site_Å": 0.12, "largest_move_of_a_host_atom_Å": 0.12, "the_cell's_moment_μB": 3, "moment_on_the_guest_μB": 2.04, "highest_filled_orbital": {"eV": 1.75, "percent_on_the_guest": 58}, "lowest_empty_orbital": {"eV": 2.57, "percent_on_the_guest": 4}}}}, "HSE06": {"moments_and_shares": "Hirshfeld's and Voronoi's, in our DFT code", "nearest_atoms_of_the_replaced_atom_Å": {"O": [1.8, 1.98, 1.99, 2.0, 2.0]}, "by_charge": {"+2": {"nearest_atoms_Å": {"O": [1.8, 1.88, 1.9, 1.9, 1.9, 2.23]}, "guest_off_its_site_Å": 0.05, "largest_move_of_a_host_atom_Å": 0.11, "the_cell's_moment_μB": 0, "highest_filled_orbital": {"eV": -0.23, "percent_on_the_guest": 0}, "lowest_empty_orbital": {"eV": 3.49, "percent_on_the_guest": 44}}, "+1": {"nearest_atoms_Å": {"O": [1.86, 1.88, 1.91, 2.02, 2.03, 2.21]}, "guest_off_its_site_Å": 0.08, "largest_move_of_a_host_atom_Å": 0.13, "the_cell's_moment_μB": 1, "moment_on_the_guest_μB": 0.73, "highest_filled_orbital": {"eV": 1.49, "percent_on_the_guest": 52}, "lowest_empty_orbital": {"eV": 3.54, "percent_on_the_guest": 31}}, "-1": {"nearest_atoms_Å": {"O": [2.08, 2.08, 2.08, 2.08, 2.09, 2.16]}, "guest_off_its_site_Å": 0.12, "largest_move_of_a_host_atom_Å": 0.16, "the_cell's_moment_μB": 3, "moment_on_the_guest_μB": 2.15, "highest_filled_orbital": {"eV": 1.9, "percent_on_the_guest": 55}, "lowest_empty_orbital": {"eV": 3.77, "percent_on_the_guest": 3}}, "-3": {"nearest_atoms_Å": {"O": [2.07, 2.07, 2.07, 2.07, 2.1, 2.15]}, "guest_off_its_site_Å": 0.13, "largest_move_of_a_host_atom_Å": 0.2, "the_cell's_moment_μB": 1, "moment_on_the_guest_μB": 2.15, "highest_filled_orbital": {"eV": 2.06, "percent_on_the_guest": 0}, "lowest_empty_orbital": {"eV": 3.6, "percent_on_the_guest": 5}}}}, "DD-RSH-CAM": {"moments_and_shares": "Hirshfeld's and Voronoi's, in our DFT code", "nearest_atoms_of_the_replaced_atom_Å": {"O": [1.78, 1.98, 1.99, 2.0, 2.01]}, "by_charge": {"+2": {"nearest_atoms_Å": {"O": [1.78, 1.87, 1.89, 1.89, 1.89]}, "guest_off_its_site_Å": 0.05, "largest_move_of_a_host_atom_Å": 0.13, "the_cell's_moment_μB": 0, "highest_filled_orbital": {"eV": -0.21, "percent_on_the_guest": 0}, "lowest_empty_orbital": {"eV": 4.36, "percent_on_the_guest": 48}}, "+1": {"nearest_atoms_Å": {"O": [1.85, 1.87, 1.9, 2.03, 2.04, 2.23]}, "guest_off_its_site_Å": 0.07, "largest_move_of_a_host_atom_Å": 0.15, "the_cell's_moment_μB": 1, "moment_on_the_guest_μB": 0.77, "highest_filled_orbital": {"eV": 1.29, "percent_on_the_guest": 52}, "lowest_empty_orbital": {"eV": 4.41, "percent_on_the_guest": 39}}, "-1": {"nearest_atoms_Å": {"O": [2.09, 2.09, 2.09, 2.1, 2.1, 2.18]}, "guest_off_its_site_Å": 0.12, "largest_move_of_a_host_atom_Å": 0.18, "the_cell's_moment_μB": 3, "moment_on_the_guest_μB": 2.28, "highest_filled_orbital": {"eV": 1.71, "percent_on_the_guest": 57}, "lowest_empty_orbital": {"eV": 4.74, "percent_on_the_guest": 3}}, "-3": {"nearest_atoms_Å": {"O": [2.07, 2.08, 2.08, 2.08, 2.1, 2.17]}, "guest_off_its_site_Å": 0.12, "largest_move_of_a_host_atom_Å": 0.21, "the_cell's_moment_μB": 1, "moment_on_the_guest_μB": 2.27, "highest_filled_orbital": {"eV": 1.47, "percent_on_the_guest": 0}, "lowest_empty_orbital": {"eV": 4.52, "percent_on_the_guest": 4}}}}}, "structure": {"host": {"relaxed_in": "r²SCAN", "relaxed_by": "our DFT code", "cell": {"a": 3.972, "c": 4.113}, "sites": [["Ba", "1a", 0, 0, 0], ["Ti", "1b", 0.5, 0.5, 0.4818], ["O", "1b", 0.5, 0.5, 0.0394], ["O", "2c", 0.5, 0, 0.5223]], "starting_structure": "a measured one from the Crystallography Open Database"}, "defect_in_r²SCAN": {"supercell_vectors_Å": [[-3.972, -7.944, -4.113], [3.972, -7.944, 4.113], [-7.944, 3.972, 4.113]], "the_16_nearest_atoms_from_the_guest_by_charge_Å": {"+2": [["O", 0.0, 0.0, -1.84], ["O", -1.9, 0.0, 0.11], ["O", 1.91, 0.0, 0.12], ["O", 0.0, -1.91, 0.12], ["O", 0.0, 1.91, 0.12], ["O", 0.0, 0.0, 2.16], ["Ba", -2.0, 2.0, -2.04], ["Ba", -2.0, -1.99, -2.05], ["Ba", 1.99, -2.0, -2.05], ["Ba", 1.99, 2.0, -2.06], ["Ba", 2.0, 1.99, 2.09], ["Ba", 1.99, -2.0, 2.09], ["Ba", -2.01, 2.0, 2.1], ["Ba", -2.01, -2.0, 2.1], ["Ti", -0.04, 4.04, -0.05], ["Ti", 0.0, -4.05, -0.05]], "+1": [["O", -1.88, 0.0, 0.12], ["O", 1.89, 0.0, 0.11], ["O", 0.0, 0.0, -1.92], ["O", 0.0, -2.01, 0.07], ["O", 0.01, 2.01, 0.07], ["O", 0.0, 0.0, 2.19], ["Ba", 1.98, -1.99, -2.05], ["Ba", -1.99, -1.98, -2.05], ["Ba", 1.98, 1.99, -2.06], ["Ba", -2.0, 1.99, -2.05], ["Ba", 1.99, 2.0, 2.08], ["Ba", 1.98, -2.0, 2.08], ["Ba", -1.99, 2.0, 2.09], ["Ba", -2.0, -2.0, 2.09], ["Ti", -0.04, 3.99, -0.07], ["Ti", 0.01, -4.0, -0.07]], "-1": [["O", 0.0, -2.06, 0.02], ["O", 2.06, 0.0, 0.01], ["O", 0.0, 2.06, 0.02], ["O", -2.06, 0.0, 0.02], ["O", 0.0, 0.0, -2.09], ["O", 0.0, 0.0, 2.13], ["Ba", -2.01, 2.0, 2.03], ["Ba", 2.01, -2.0, 2.03], ["Ba", 2.01, 2.01, 2.03], ["Ba", -2.02, -2.01, 2.03], ["Ba", 1.98, 1.99, -2.09], ["Ba", 1.98, -1.99, -2.09], ["Ba", -1.98, -1.99, -2.1], ["Ba", -1.97, 1.99, -2.1], ["Ti", 3.97, 0.0, -0.11], ["Ti", -3.97, 0.0, -0.09]]}}}, "notes": {"on all the methods": ["By its imaginary polar vibration the perfect crystal would distort at 0 K, and these numbers are for the undistorted form.", "Charges from +2 to −4 were calculated, in a supercell of 60 atoms whose images lie 9.8 Å apart. There, at one mean-value k-point, away from Γ, VASP relaxed 54 defect structures with PBEsol, and then, with r²SCAN, the best at each charge that the defect held. A relaxation stops, often at its first step in the second functional, once it is predicted to gain under 4 meV more in the first or 8 meV in the second (16 after its first step), and that gain is counted. One that runs out of steps may have up to 50 meV left. The size correction (after Kumagai and Oba) uses a static permittivity taken as 21 to over 200 by axis. In our DFT code's perturbation theory with r²SCAN a polar vibration is imaginary, at 130i cm⁻¹, so the crystal has no static permittivity of its own, and that vibration is taken as real and very soft. Of the structures in PBEsol, 24 began from random distortions, at charges of +2, +1, 0 and −1. Where PBEsol left other forms near the best there, the lowest few were relaxed in r²SCAN too. That stage found no clearly lower state that is counted. Since the first supercell's size can decide between close structures, one more of them, at a charge of +2, was relaxed in r²SCAN in a larger one too. No clearly lower state came of that.", "Only the nearest neighbours are listed, so longer bonds may be left out.", "Every value leaves out spin–orbit coupling, which in r²SCAN hardly changes the host's gap.", "The host was relaxed with its symmetry kept. On a coarser k-mesh that both codes took, VASP's gap with the supercell's PAW files differs from our DFT code's in HSE06 by −0.095 eV (−2.9%), and in DD-RSH-CAM by −0.104 eV (−2.4%). The conduction-band bottom is set by our DFT code's gap, so depths below it from VASP's cells would change by as much against VASP's own.", "DD-RSH-CAM's share of exact exchange comes from the electronic permittivity in r²SCAN, and wasn't made self-consistent. Fitted to the screening in the random-phase approximation on r²SCAN's bands, its inverse range is 1.45 Å⁻¹.", "The search can still miss a lower structure. In 91 settled defects of a random sample, twelve further random starting structures at each charge that they held lowered the least energy at some Fermi level by over 0.1 eV in 11, in r²SCAN's first supercell. The median of those falls was 0.4 eV (17% of the gap), and the largest 1.9 eV. Counting unstable charges too, 27 of 424 states fell by over 0.1 eV. This record's values include no such further random structures.", "To scale any error here, 0.1 eV is 3% of this crystal's gap in HSE06. The tests and other runs of ours that the methods' notes cite mostly used earlier builds of the programs."], "on r²SCAN": ["At a charge of −2, HSE06's search found another spin lower, by up to 1.25 eV. That may not have been run or counted in r²SCAN, so its energy there may be too high, and a level wrong or missing.", "Aligned by the mean electrostatic potential, HSE06's valence-band top lies 0.73 eV below r²SCAN's, and its conduction-band bottom 0.40 eV above r²SCAN's, whose gap is 2.18 eV with the supercell's settings. Unless it is said below, a deep level stays put while those edges move, so its depth changes by that edge's shift.", "With r²SCAN, VASP also relaxed the states that are stable or nearly so in a larger supercell, of 130 atoms whose images lie 12.6 Å apart, and corrected them likewise. That changed their energies by +0.09 eV at +2, +0.01 eV at +1, −0.02 eV at +1 with the electron trapped, −0.07 eV at 0 and −0.06 eV at −1. The results include those changes, while the structures are the first cell's. Any other charge takes the change of the nearest one that was repeated without a trapped carrier. Counting from the valence-band top, the first cell alone gave (+2/+1) at 2.57 eV; (+1/−1) at 2.78 eV. A still larger cell might move (+2/+1) by up to as much again, either way.", "At the level (+2/+1) the electron is localised on a single Mo (one with 6 O neighbours). Its energy is taken from the orbital that it fills, in the distorted cell with that orbital empty, since r²SCAN would spread it out, and moves with the conduction-band bottom from r²SCAN to HSE06. The level (+1/−1) takes more than one electron at once, but there the charge 0 lies 0.05 eV higher, so near that a negative U isn't shown.", "At a charge of +2, it has 6 O at 1.84 to 2.16 Å, where Ti had 6 O at 1.82 to 2.29 Å. At a charge of −1, with three unpaired electrons and 74% of the atoms' spin on one Mo, it has 6 O at 2.06 to 2.13 Å, where Ti had 6 O at 1.82 to 2.29 Å. At a charge of +1 the defect has the localised electron. 65% of its orbital is on one Mo, with 9% on one O nearby. The Mo's 6 bonds to O, of 1.84 to 2.16 Å, change by between −0.02 and +0.10 Å.", "At a charge of +1 the defect can capture a hole from the valence-band top, which frees 2.46 eV. The atoms then move, by 1.2 amu^½ Å in mass-weighted distance, and give 0.79 eV to phonons, so the emission peaks at 1.67 eV. That relaxation includes its change of −0.08 eV from the first supercell to the larger one in r²SCAN, since that cell changed the two charges' energies unequally. Of the first supercell's 0.87 eV, 0.39 eV is the correction for the cell's size, mostly for the ions' polarisation beyond it. The motion and its forces are only those within the cell. By the forces that set off that motion, the phonons' mean energy is 77 meV, and so the Huang–Rhys factor is 10. That makes the band 0.58 eV wide at half its height in the cold, and 0.61 eV at 300 K. The two states' parabolas cross 0.89 eV up, which is the classical barrier to capture without light. Any error in HSE06's gap passes into these energies. Stiff modes rule the phonons' mean energy, so the Huang–Rhys factor is a lower bound. This isn't the light of a transition within Mo's own d or f shells, which wasn't calculated. The hole is taken from its band's edge, though by this method it first traps itself in this crystal, by perhaps 0.20 eV, which would lower the zero-phonon line by as much. In our tests of an earlier version of this method in GaN, emission peaks were 0.15 to 0.9 eV too low, or 4 to 26% of its gap.", "Where Mo has a partly filled d or f shell, its levels are less sure, since r²SCAN misplaces such a shell. At a charge of −2 a state with two unpaired electrons lay lowest in PBEsol, but had some of its charge in a band. So the one that was kept, with no unpaired electrons, may be an excited state, and that charge more stable than it seems.", "With the Fermi level at the valence-band top, the formation energy is 14.35 eV at a charge of −4. By these runs that charge is never stable, and in a larger cell the defect may not keep it.", "No formation energy is given at a charge of −2, where the spin that lay lowest in PBEsol had some of its charge in a band, so that the one that was kept may be an excited state.", "O₂ is taken as no richer than at 1000 K and 1 bar, and all else is at 0 K. With the Fermi level less than 2.69 eV above the valence-band top, or less than 0.49 eV below the conduction-band bottom, its energy is below zero, so it would form until it had pushed the Fermi level back.", "At a charge of −3, where it isn't stable, the last carriers may be the band's own, which only so small a cell holds near the defect. In such a compound of Ti, HSE06's gap may be too wide as well as too narrow, and the levels' depths err with it. The edges' error also passes into the formation energies of charged states, and of those with a shallow or localised carrier.", "The chemical potentials rest on energies at 0 K in r²SCAN, by our DFT code, of the elements, the host and any competing phases, each relaxed within its symmetry and searched for lower magnetic states in small cells. Those phases were picked from lists of known and predicted crystals by earlier calculations and learned potentials' estimates, so one may have been missed. Unmeasured cells that seem to be only the host with a little of the guest weren't counted.", "The formation energy depends only on the difference between the two chemical potentials, and other pairs may give the same.", "The potentials depend on a compound of which our lists have no measured structure. If it isn't really so stable, the defect would usually cost less."], "on HSE06": ["Our DFT code then relaxed the perfect cell and nine of the defect's structures in HSE06, on the same lattice. The perfect cell's atoms moved by up to 0.03 Å, which gained 0.16 eV, and the defect's structures were given the same moves beforehand. The valence-band top and the gap of 3.35 eV are HSE06's by our DFT code for the crystal's own cell, whose atoms were relaxed likewise, but on a k-mesh and with its symmetry kept. That widened the gap by 0.04 eV.", "At each structure's end our DFT code searched for a lower electronic state, with the net spin free. The atoms were held in that search, so it can miss a state that is lower only once they have moved. At a charge of −2 the state that counts is that search's, with two unpaired electrons, and lies 1.25 eV below the state with no net spin from which the search began, which is part of its gain on relaxing. At a charge of −4 the state that counts is that search's, with opposed moments and no net spin, and lies 1.43 eV below the state with no net spin from which the search began, which is part of its gain on relaxing.", "With r²SCAN, VASP also relaxed the states that are stable or nearly so in a larger supercell, of 130 atoms whose images lie 12.6 Å apart, and corrected them likewise. That changed their energies by +0.09 eV at +2, −0.02 eV at +1, −0.07 eV at 0 and −0.06 eV at −1. HSE06 wasn't run in that cell, and its energies at those charges are given the same changes. A still larger cell might move a level by up to as much again, either way. Any other charge takes the change of the nearest one that was repeated without a trapped carrier. Where its own electron is spread and not trapped, that state takes the change of the one without it.", "As the Fermi level rises through the gap, the defect's charge goes from +2 to +1, then −1, then −3. (+2/+1) lies 2.39 eV above the valence-band top and 0.96 eV below the conduction-band bottom. (+1/−1) lies 2.69 eV above the valence-band top and 0.66 eV below the conduction-band bottom. It takes more than one electron at once, but there the charge 0 lies 0.00 eV higher, so near that a negative U isn't shown. (−1/−3) lies 2.98 eV above the valence-band top and 0.37 eV below the conduction-band bottom. It takes more than one electron at once (negative U), and there the charge −2 lies 0.26 eV higher.", "Counting from the valence-band top, the study from r²SCAN's energies, in HSE06's gap of 3.31 eV on r²SCAN's structure, has (+2/+1) at 2.46 eV; (+1/−1) at 2.75 eV. That study's energy at a charge of +1 isn't plain r²SCAN's, whose self-interaction tends to spread a carrier. The trapped electron's energy is taken from its orbital, as calculated in the same structure without that carrier.", "At a charge of +2, it has 5 O at 1.80 to 1.90 Å, where Ti had 5 O at 1.77 to 2.00 Å. At a charge of +1, with one unpaired electron and 68% of the atoms' spin on one Mo, it has 6 O at 1.86 to 2.21 Å, where Ti had 6 O at 1.77 to 2.34 Å. At a charge of −1, with three unpaired electrons and 72% of the atoms' spin on one Mo, it has 6 O at 2.08 to 2.16 Å, where Ti had 6 O at 1.77 to 2.34 Å. At a charge of −3, with one unpaired electron and 49% of the atoms' spin on one Mo, it has 6 O at 2.07 to 2.15 Å, where Ti had 6 O at 1.77 to 2.34 Å.", "The defect's own relaxation in HSE06 gained 0.06 eV at +2, 0.04 eV at +1, 0.03 eV at 0, 0.09 eV at −1, 1.58 eV at −2, 0.74 eV at −3 and 1.68 eV at −4. With self-interaction taken out, the study in r²SCAN traps an electron 0.85 eV from the conduction-band bottom, at a charge of +1. Methods can differ by half an eV or more on such a carrier, even on one structure.", "At a charge of +1 the defect can capture a hole from the valence-band top, which frees 2.39 eV. The atoms then move, by 1.6 amu^½ Å in mass-weighted distance, and give 1.14 eV to phonons, so the emission peaks at 1.26 eV. Of that relaxation, 0.46 eV is the correction for the cell's size, mostly for the ions' polarisation beyond it. The motion and its forces are only those within the cell. By the forces that set off that motion, the phonons' mean energy is 77 meV, and so the Huang–Rhys factor is 15. That makes the band 0.70 eV wide at half its height in the cold, and 0.73 eV at 300 K. The two states' parabolas cross 0.35 eV up, which is the classical barrier to capture without light. Any error in HSE06's gap passes into these energies. Stiff modes rule the phonons' mean energy, so the Huang–Rhys factor is a lower bound. This isn't the light of a transition within Mo's own d or f shells, which wasn't calculated. This hybrid's light, as it's calculated here, wasn't checked against measurement.", "Where Mo has a partly filled d or f shell, its levels are less sure, since its starting structures and spins come from semilocal functionals, and a hybrid too can misplace such a shell.", "In such a compound of Ti, HSE06's gap may be too wide as well as too narrow, and the levels' depths err with it."], "on DD-RSH-CAM": ["Our DFT code then relaxed the perfect cell and nine of the defect's structures in DD-RSH-CAM, on the same lattice. The perfect cell's atoms moved by up to 0.04 Å, which gained 0.24 eV, and the defect's structures were given the same moves beforehand. The valence-band top and the gap of 4.31 eV are DD-RSH-CAM's by our DFT code for the crystal's own cell, whose atoms were relaxed likewise, but on a k-mesh and with its symmetry kept. That widened the gap by 0.05 eV. DD-RSH-CAM's share of exact exchange falls from 100% at short range to 18% at long range, which is the inverse of the crystal's electronic permittivity, and is half way between at 0.3 Å. Where a band edge is made of d levels whose shell isn't full, DD-RSH-CAM's gap can be far too wide: by 1 to 3 eV in the monoxides from MnO to NiO (Liu et al., 2020, J. Phys.: Condens. Matter 32, 015502). In our tests it is 0.7 eV too wide in TiO₂, whose shell is empty, and in LiCoO₂, whose cobalt has no moment, it is 6.5 eV where HSE06 gives 4.2.", "At each structure's end our DFT code searched for a lower electronic state, with the net spin free. The atoms were held in that search, so it can miss a state that is lower only once they have moved. At a charge of −2 the state that counts is that search's, with two unpaired electrons, and lies 1.92 eV below the state with no net spin from which the search began, which is part of its gain on relaxing. At a charge of −4 the state that counts is that search's, with opposed moments and no net spin, and lies 3.01 eV below the state with no net spin from which the search began, which is part of its gain on relaxing.", "With r²SCAN, VASP also relaxed the states that are stable or nearly so in a larger supercell, of 130 atoms whose images lie 12.6 Å apart, and corrected them likewise. That changed their energies by +0.09 eV at +2, −0.02 eV at +1, −0.07 eV at 0 and −0.06 eV at −1. DD-RSH-CAM wasn't run in that cell, and its energies at those charges are given the same changes. A still larger cell might move a level by up to as much again, either way. Any other charge takes the change of the nearest one that was repeated without a trapped carrier. Where its own electron is spread and not trapped, that state takes the change of the one without it.", "As the Fermi level rises through the gap, the defect's charge goes from +2 to +1, then −1, then −3. (+2/+1) lies 2.73 eV above the valence-band top and 1.58 eV below the conduction-band bottom. (+1/−1) lies 3.02 eV above the valence-band top and 1.29 eV below the conduction-band bottom. It takes more than one electron at once, but there the charge 0 lies 0.02 eV higher, so near that a negative U isn't shown. (−1/−3) lies 3.18 eV above the valence-band top and 1.13 eV below the conduction-band bottom. It takes more than one electron at once (negative U), and there the charge −2 lies 0.40 eV higher.", "Counting from the valence-band top, the study from r²SCAN's energies, in HSE06's gap of 3.3 eV, has (+2/+1) at 2.46 eV; (+1/−1) at 2.75 eV. That puts (+2/+1) 0.85 eV and (+1/−1) 0.55 eV below HSE06's conduction-band bottom. That study's energy at a charge of +1 isn't plain r²SCAN's, whose self-interaction tends to spread a carrier. The trapped electron's energy is taken from its orbital, as calculated in the same structure without that carrier.", "At a charge of +2, it has 5 O at 1.78 to 1.89 Å, where Ti had 5 O at 1.76 to 2.01 Å. At a charge of +1, with one unpaired electron and 69% of the atoms' spin on one Mo, it has 6 O at 1.85 to 2.23 Å, where Ti had 6 O at 1.76 to 2.35 Å. At a charge of −1, with three unpaired electrons and 76% of the atoms' spin on one Mo, it has 6 O at 2.09 to 2.18 Å, where Ti had 6 O at 1.76 to 2.35 Å. At a charge of −3, with one unpaired electron and 48% of the atoms' spin on one Mo, it has 6 O at 2.07 to 2.17 Å, where Ti had 6 O at 1.76 to 2.35 Å.", "The defect's own relaxation in DD-RSH-CAM gained 0.10 eV at +2, 0.07 eV at +1, 0.05 eV at 0, 0.18 eV at −1, 2.58 eV at −2, 1.47 eV at −3 and 3.52 eV at −4. With self-interaction taken out, the study in r²SCAN traps an electron 0.85 eV from the conduction-band bottom, at a charge of +1. Methods can differ by half an eV or more on such a carrier, even on one structure.", "At a charge of +1 the defect can capture a hole from the valence-band top, which frees 2.73 eV. The atoms then move, by 1.8 amu^½ Å in mass-weighted distance, and give 1.29 eV to phonons, so the emission peaks at 1.44 eV. Of that relaxation, 0.49 eV is the correction for the cell's size, mostly for the ions' polarisation beyond it. The motion and its forces are only those within the cell. By the forces that set off that motion, the phonons' mean energy is 79 meV, and so the Huang–Rhys factor is 16. That makes the band 0.75 eV wide at half its height in the cold, and 0.79 eV at 300 K. The two states' parabolas cross 0.40 eV up, which is the classical barrier to capture without light. Any error in DD-RSH-CAM's gap passes into these energies. Stiff modes rule the phonons' mean energy, so the Huang–Rhys factor is a lower bound. This isn't the light of a transition within Mo's own d or f shells, which wasn't calculated. This hybrid's light, as it's calculated here, wasn't checked against measurement.", "Where Mo has a partly filled d or f shell, its levels are less sure, since its starting structures and spins come from semilocal functionals, and a hybrid too can misplace such a shell."]}, "run_times": ["HSE06 single point, with a search for lower states, in our DFT code, 2 runs (60 atoms): 219 to 257 s each on 8 vCPUs (AMD EPYC, Intel Xeon).", "HSE06 relaxation, with a search for lower states, in our DFT code, 11 runs (60 atoms): 163 to 7,135 s each on 8 vCPUs (AMD EPYC, Intel Xeon).", "HSE06 band edges of the host in our DFT code (5 atoms): 8 s on 16 vCPUs (AMD EPYC).", "HSE06 relaxation of the host's own cell in our DFT code (5 atoms): 14 s on 8 vCPUs (AMD EPYC).", "HSE06 band edges of the host in our DFT code (5 atoms): 40 s on 8 vCPUs (Intel Xeon).", "DD-RSH-CAM single point, with a search for lower states, in our DFT code, 2 runs (60 atoms): 174 to 339 s each on 8 vCPUs (AMD EPYC, Intel Xeon).", "DD-RSH-CAM relaxation, with a search for lower states, in our DFT code, 11 runs (60 atoms): 299 to 10,082 s each on 8 vCPUs (AMD EPYC, Intel Xeon).", "DD-RSH-CAM band edges of the host in our DFT code (5 atoms): 9 s on 16 vCPUs (AMD EPYC).", "DD-RSH-CAM relaxation of the host's own cell in our DFT code (5 atoms): 21 s on 8 vCPUs (AMD EPYC).", "DD-RSH-CAM band edges of the host in our DFT code (5 atoms): 21 s on 8 vCPUs (AMD EPYC).", "HSE06 single point of a reference in our DFT code, 2 runs (1 to 2 atoms): 21 to 37 s each on 8 vCPUs (AMD EPYC).", "r²SCAN single point, with a search for lower states, in our DFT code, 4 runs (60 atoms): 29 to 142 s each on 8 vCPUs (AMD EPYC, Intel Xeon).", "r²SCAN single point of a reference in our DFT code, 2 runs (1 to 2 atoms): 4 to 6 s each on 8 vCPUs (AMD EPYC)."]}